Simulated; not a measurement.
{"formula": "Ba2GdPaO6", "space_group": "Fm-3m", "property": "orbital make-up of the electronic states", "method": {"name": "r²SCAN, with Löwdin's projections of the states", "program": "our DFT code", "known_error": "In our tests on 61 crystals, our DFT code and VASP agreed within 0.05 eV on a centre and 1 point on a share nine times in ten, but another choice of orbitals often changes a share by 10 to 60% of itself, and typically moves a centre by 0.1 eV, or by 0.3 for an early metal's d and 0.7 for a metal's p."}, "notes": ["Our DFT code projects the states on free atoms' orbitals, made orthogonal by Löwdin's method, and our own script averages over energy, so counts and shares are approximate.", "A shell's centre is the mean energy of the middle 80% of its filled states, over all its element's atoms, and its marks are the means around their 10% and 90% points. Its count includes its share of the bonds, so a formally empty shell has one too.", "What a shell has below the lowest energy that is counted, as in the 2s bands of N, O and F, is left out, so its count can be short.", "r²SCAN puts Gd's filled 4f states about 3 eV too high, and its empty ones too low.", "Energies are from the valence-band top, and states are counted down to −12 eV, or −17 for Ba 5p. A shell may have gaps between its marks, so its centre is a mean and needn't be a level. Weight in a distant band can pull a mark far out, and the centre too.", "In reality the 5f states of Pa are much changed by spin–orbit coupling and by correlation, which are left out, so their figures are only a rough guide.", "The shares of the highest filled and the lowest empty state are means over any states that are degenerate with them. Those within 0.3 eV can differ, since a flatter band nearby can outweigh that state.", "The rest of the states lies in shells that aren't named, such as most elements' outer s, or in no orbital, as between the atoms. Most metals' empty p shells aren't projected on, so their neighbours' counts and shares take in part of that weight.", "The empty d shell of Ba is projected on for the shares, and not for the counts.", "The d shells of Ba, Gd and Pa are wide enough to take in part of the neighbours' states, so their weight in the filled states can be too high.", "These states are calculated without spin–orbit coupling, which would split Ba 5p and Gd 4f.", "The remaining notes are on the crystal's structure and ground state.", "Few compounds of Pa have been made, so a missing competing phase is likelier than usual.", "The gap in r²SCAN is typically 20 to 30% too narrow, by our tests.", "With spin–orbit coupling a gap in r²SCAN is usually too narrow, so it needn't be nearer the real one than the gap without.", "r²SCAN can choose the wrong magnetic order, or give one to a crystal that really has none."], "caution": "The crystal's structure or ground state is in some doubt; see the notes after the results.", "values": {"filled_shells": {"Ba 5p": {"electrons_per_atom": 5.9, "centre_eV": -12.02, "lower_mark_eV": -12.1, "upper_mark_eV": -11.9}, "Gd 5d": {"electrons_per_atom": 1.3, "centre_eV": -2.64, "lower_mark_eV": -3.6, "upper_mark_eV": -1.4}, "Gd 4f": {"electrons_per_atom": 7.1, "centre_eV": -1.87, "lower_mark_eV": -2.5, "upper_mark_eV": -1.1}, "Pa 6d": {"electrons_per_atom": 1.7, "centre_eV": -3.07, "lower_mark_eV": -3.6, "upper_mark_eV": -2.3}, "Pa 5f": {"electrons_per_atom": 1.6, "centre_eV": -1.83, "lower_mark_eV": -2.6, "upper_mark_eV": -0.6}, "O 2p": {"electrons_per_atom": 4.9, "centre_eV": -2.0, "lower_mark_eV": -3.3, "upper_mark_eV": -0.7}}, "shares_within_0.3_eV_of_the_valence_band_top_percent": {"O 2p": 70, "Gd 4f": 14, "Pa 5f": 7, "Ba 5d": 1, "the rest": 8}, "shares_within_0.3_eV_of_the_conduction_band_bottom_percent": {"Pa 5f": 95, "Ba 5d": 4, "the rest": 1}, "shares_of_the_highest_filled_state_percent": {"O 2p": 70, "Gd 4f": 14, "Pa 5f": 7, "the rest": 9}, "shares_of_the_lowest_empty_state_percent": {"Pa 5f": 94, "Ba 5d": 4, "the rest": 1}, "other_spins_edge_below_the_valence_band_top_eV": 0.39, "other_spins_edge_above_the_conduction_band_bottom_eV": 0.0, "top_and_bottom_have_opposite_spins": false}, "structure": {"cell": {"a": 8.862}, "sites": [["Ba", "8c", 0.25, 0.25, 0.25], ["Gd", "4a", 0, 0, 0], ["Pa", "4b", 0.5, 0.5, 0.5], ["O", "24e", 0.2556, 0, 0]], "relaxed_in": "r²SCAN", "starting_structure": "a calculated one from the Materials Project"}, "ground_state": {"method": "r²SCAN", "program": "our DFT code", "energy_above_hull_meV_per_atom": 44, "magnetic_order": "ferromagnetic", "kind_of_order_is_decided_in_this_method": false}, "notes_on_the_results": {"notes": ["The highest energy at which Ba 5p holds most of the states is −11.88 eV, and the next band begins 8.05 eV above that.", "The remaining notes are on the crystal's structure and ground state.", "The crystal lies 44 meV per atom above another structure of this formula, one built by analogy with a form of Ba₂NdTaO₆, in space group C2/m.", "The magnetic order is undecided, since the lowest states are too close to rank with confidence.", "The gap depends on the order: in r²SCAN and on the same k-points, another state, with opposed spins and no net moment, has a gap that is 0.06 eV wider."]}, "run_times": {"this_property": ["Our DFT code, r²SCAN single point with density of states, 2 runs (10 atoms, 5×5×5 k-mesh, 11×11×11 k-mesh for the density of states, spin-polarised): 18 to 20 s each on 16 vCPUs (Intel Xeon).", "Of these, the runs added for the analysis of the shells (methods run: r²SCAN) used 4.8 vCPU-minutes.", "Of these, the runs added for the analysis of the band edges (methods run: r²SCAN) used 5.3 vCPU-minutes.", "A calculation may also rest on runs that weren't added for it."]}}